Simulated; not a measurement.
{"material": "amorphous Hf₅₀Zr₃₁Si₁₉ oxide", "nominal_atomic_percent": {"Hf": 16.67, "O": 66.67, "Si": 6.33, "Zr": 10.33}, "how_its_cells_were_made": "The learned potential PET-MAD-S 1.6 cooled 6 melts of about 100 atoms (starting temperature 4000 to 4400 K) at 88 to 97 K/ps, with its pressure corrected to DFT's, to 45% of their starting temperature, and then to 300 K in a few ps. VASP, in r²SCAN+rVV10 without spin, then relaxed each glass's atoms and volume at 0 K. Springs kept the hot anions from pairing. So fast a quench leaves more disorder than a real glass has, and the composition may really crystallise or unmix.", "cells": 6, "density": {"method": "The volume that VASP's r²SCAN+rVV10 gave after the learned potential's quench.", "known_error": "It was 4% from the measured density (root mean square) in 45 oxide glasses and dense films.", "g_per_cm3": 6.93}, "thermal_conductivity": {"method": "Calculated by the harmonic theory of Allen and Feldman, in r²SCAN+rVV10 without spin, by our plane-wave PAW DFT code. That relaxed each cell's atoms again at its volume, to 0.003 eV/Å, and found its force constants by perturbation theory, at 500 eV and Γ. They were interpolated to 4×4×4 wavevectors, with the long-ranged forces of the Born charges. A mode's diffusivity sums its couplings to the others by the heat flux, and we gave that sum's delta function a Gaussian's standard deviation of 1.2 meV, which is four spacings of the lower half of the modes. The modes have Bose–Einstein statistics, and the structure is frozen at every temperature. Anharmonicity, the long free paths of sound waves, any electrons' heat and a film's interfaces are left out.", "known_error": "It usually reads low, and it failed its check on films. For about 55 bulk oxide glasses at room temperature, it gave a median 0.8 of the measured value, and 0.65 to 1.1 for eight in ten. About a quarter of those were measured as diffusivities, which we multiplied by our own heat capacities. For 19 oxide and nitride films the median was 0.8 too, but that range was 0.5 to 1.6, and it predicted the changes between one laboratory's films no better than assuming none. In–Zn and In–Ga–Zn oxides read 0.45 to 0.75, and no oxide of Hf or Zr could be checked. Other temperatures are nearly unchecked, and the cold values can be much lower still, as Si₃N₄'s was at 100 K.", "numerical_tests": "In tests on three to fourteen oxide cells each, other k-points, a higher cutoff or HSE06 moved the value at 300 K by under 2%. Twice the atoms moved Al₂O₃'s by 2%, and SiO₂'s by −1 ± 8%. VASP's force constants, with our own sum, agreed within 3% in two cells.", "at_300_k_w_per_m_k": 0.804, "its_standard_error_over_the_cells": 0.01, "by_cell_at_300_k_w_per_m_k": {"1": 0.819, "2": 0.823, "3": 0.839, "4": 0.773, "5": 0.789, "6": 0.782}, "thermal_diffusivity_at_300_k_mm2_per_s": 0.331, "by_temperature_w_per_m_k": {"100 K": 0.385, "150 K": 0.541, "200 K": 0.658, "250 K": 0.743, "300 K": 0.804, "400 K": 0.881, "500 K": 0.925, "600 K": 0.952}}, "minimum_thermal_conductivity": {"method": "Cahill and Pohl's formula, for comparison, with the speeds of sound from Voigt's averages of VASP's r²SCAN+rVV10 elastic constants. For those a learned potential proposed how the ions follow a strain.", "known_error": "For about 75 oxides and nitrides, the value at 300 K was a median 1.0 times the measured one, and 0.7 to 1.6 for eight in ten. Such cells' Young's moduli average about a fifth under the measured ones, so the speeds are probably a tenth low.", "longitudinal_and_transverse_speeds_km_per_s": [5.22, 2.78], "at_300_k_w_per_m_k": 0.99, "at_high_temperature_w_per_m_k": 1.1}, "thermodynamics": {"method": "Our harmonic sums over the same r²SCAN+rVV10 modes of our DFT code, at constant volume.", "known_error": "They weren't checked against measurements. They leave out anharmonicity, expansion, the glass transition and the configurational entropy.", "heat_capacity_j_per_g_k": {"100 K": 0.139, "150 K": 0.214, "200 K": 0.272, "250 K": 0.317, "300 K": 0.35, "400 K": 0.395, "500 K": 0.422, "600 K": 0.438}, "vibrational_entropy_at_300_k_j_per_k_and_mole_of_atoms": 18.5, "zero_point_energy_mev_per_atom": 74.8}, "vibrations": {"method": "Our sums over the same harmonic r²SCAN+rVV10 modes and Allen–Feldman diffusivities of our DFT code, with the cells pooled. A participation ratio is 1 where all atoms share a mode's energy equally.", "known_error": "They weren't checked against measurements. In four cells of various glasses, VASP's wavenumbers agreed within about 5 cm⁻¹ (root mean square). So small a cell describes the lowest band poorly, and overstates a localised mode's participation ratio.", "columns": ["per cent of the modes", "their mean diffusivity in mm²/s", "per cent of the conductivity at 300 K", "their mean participation ratio at Γ", "per cent of the infrared intensity at Γ, by the Born charges of every cell"], "by_wavenumber_per_cm": {"0 to 100": [7.9, 0.569, 18.5, 0.21, 0.7], "100 to 200": [17.1, 0.374, 25.4, 0.3, 4.2], "200 to 300": [16.2, 0.296, 17.8, 0.38, 14.3], "300 to 400": [14.1, 0.285, 13.4, 0.38, 22.2], "400 to 500": [13.2, 0.287, 10.9, 0.33, 18.4], "500 to 600": [11.5, 0.267, 7.4, 0.32, 13.6], "600 to 700": [6.6, 0.312, 4.1, 0.25, 6.4], "700 to 800": [5.0, 0.217, 1.7, 0.17, 4.2], "800 to 900": [2.7, 0.075, 0.3, 0.06, 3.9], "900 to 1000": [3.4, 0.081, 0.3, 0.06, 5.8], "1000 to 1100": [1.9, 0.137, 0.2, 0.05, 5.6], "1100 to 1200": [0.3, 0.085, 0.0, 0.03, 0.8]}}, "dielectric_response": {"method": "Perturbation theory in r²SCAN+rVV10 by our DFT code, on a shifted 2×2×2 mesh, with the ions' part from the harmonic modes at Γ. One soft mode can dominate that part in a cell, so these are medians over every cell.", "known_error": "These weren't themselves checked against measurements. In 356 oxide cells both constants were a median 2% above those of a method in VASP, whose static constant erred by about 25% against measured oxides. That one was 1.6 to 1.8 times too high for five of nine films with much La or Zr, and only 0.4 to 0.6 of the four highest measured constants, those of Nb₂O₅, SrTa₂O₆, LaLuO₃ and a bismuth borate.", "electronic_dielectric_constant": 4.07, "static_dielectric_constant": 18.0, "mean_born_charges_e": {"Hf": 4.98, "O": -2.36, "Si": 3.63, "Zr": 5.06}}, "run_times": ["r²SCAN+rVV10 relaxation, perturbation theory with a field and Allen–Feldman sums in our DFT code, 6 runs (99 to 102 atoms): 657 to 794 s each on 16 vCPUs (AMD EPYC)."]}